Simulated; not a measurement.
{"formula": "Ca2Ni12P7", "space_group": "P-6", "property": "optical response and colour of a metal", "method": {"name": "r²SCAN", "program": "dft", "known_error": "In our tests on 21 metals, its reflectance near 633 nm missed the measured one by 4 percentage points in the median, but by 19 to 28 in copper, TiN and AuAl₂, and in an earlier test by 38 in VN."}, "notes": ["The spectrum is that of independent particles, without local fields or spin–orbit coupling. The free electrons' damping isn't calculated, but taken as 0.1 eV. The transitions between bands are smeared by 0.1 eV, and their lifetimes, which would smooth peaks and dips, are left out.", "A reflectance is a flat surface's at normal incidence, and the colour is that of its mirror reflection in daylight. They and ε are means over polarisations. The film is free-standing and has that mean ε, and the sunlight is AM1.5G. The sphere is far smaller than the wavelength, and a value for a range is a mean over photon energy.", "The lowest plasmon is taken as the first energy at which ε₁ rises through zero with an ε₂ under 2, or under 5 if that zero is sharp. The strongest peak of energy loss can lie far higher. Over 8 eV ε₁ often grazes zero, so the plasmon can be many eV wide, and another zero could have counted. Its energy hasn't been tested against measurement."], "structure": {"cell": {"a": 9.007, "c": 3.651}, "sites": [["Ca", "1a", 0, 0, 0], ["Ca", "1d", "1/3", "2/3", 0.5], ["Ni", "3j", 0.0989, 0.393, 0], ["Ni", "3j", 0.3929, 0.2118, 0], ["Ni", "3k", 0.0466, 0.7627, 0.5], ["Ni", "3k", 0.5472, 0.1201, 0.5], ["P", "1e", "2/3", "1/3", 0], ["P", "3j", 0.0744, 0.6294, 0], ["P", "3k", 0.2643, 0.038, 0.5]], "relaxed_in": "r²SCAN", "starting_structure": "a calculated one from the Materials Cloud three-dimensional crystals database, as copied in the data set Massive Atomic Diversity"}, "values": {"unscreened_plasma_energy_of_free_electrons_eV": 2.5, "least_unscreened_plasma_energy_over_polarisations_eV": 1.83, "polarisation_of_plasmon_and_onset": "along c", "lowest_plasmon_eV": 19.1, "interband_onset_eV": null, "reflectance_percent": {"450 nm": 40, "550 nm": 50, "633 nm": 53, "650 nm": 53}, "permittivity_at_633_nm": {"ε1": -2.5, "ε2": 16}, "interband_ε2": {"0.5 eV": 72, "0.75 eV": 47, "1 eV": 39, "1.25 eV": 28, "1.5 eV": 19, "2 eV": 16, "3 eV": 8.5, "5 eV": 6.7}, "plasmonic_quality_−ε1/ε2_at_633_nm": 0.16, "colour_CIELAB": {"L*": 76, "a*": -1, "b*": 11, "C*": 11}, "sunlight_absorbed_by_an_opaque_piece_percent": 44, "daylight_through_a_10_nm_film_percent": 33, "width_of_hyperbolic_range_eV": 0.0, "absorption_of_a_small_sphere_in_water_um2_per_um3": {"400 to 700 nm": 21, "700 to 1350 nm": 6.3}, "mean_interband_ε2_from_800_to_2500_nm": 38}, "ground_state": {"method": "r²SCAN", "program": "dft", "energy_above_hull_meV_per_atom": 17, "magnetic_order": "none"}, "notes_on_the_results": {"notes": ["The DFT code found the electrons' ground state again for the spectrum, with its own PAW datasets, at the structure that an earlier build had relaxed. The spectrum's ε₁ includes, at each photon energy, the part from the empty bands above those that are summed, and from the atoms' cores where their datasets allow that.", "The free electrons' plasma energy is 2.50 eV (1.8 across c and 3.5 along c). The plasmon is given for light polarised along c, where the crystal conducts best. That polarisation's ε₁ first rises through zero at 1.79 eV, but with an ε₂ of 12 that is too damped to count as a plasmon. The lowest zero that is sharp, or has little loss, is the plasmon at 19.10 eV.", "For light polarised along c, the ε₂ of the transitions between bands is already over 1 at 0.3 eV, the lowest energy that is looked at, so no onset is given. A clear window, in which it stays under 1 just above the plasmon, is looked for only where the plasmon lies under 5 eV.", "At 633 nm, by axis, ε is −4.7 + 18i across c and 1.9 + 13i along c. Depending on the polarisation, it reflects 58% across c and 45% along c, a contrast of 13 points.", "The absorption of a small sphere of it in water has no strong, clear peak between 0.5 and 5 eV, but rises to 50 μm² per μm³ by 5 eV. The sphere's plasmon needs ε₁ near −3.5 and a small ε₂.", "From 1.79 eV to 2.48 eV, ε₁ is negative for one polarisation and positive for another, and that is the widest of several such stretches. But to count as hyperbolic it has to be larger in size than ε₂ in both, and no such range is 0.05 eV wide. Within that stretch it comes nearest at 1.92 eV, where ε is −4.7 + 18i across c and 2.0 + 13i along c."]}, "run_times": {"this_property": ["r²SCAN single point with independent-particle optics (21 atoms, 300 k-points, 154 empty bands, k·p interpolation between the k-points): 2.3 min on 16 vCPUs (Intel Xeon)."]}}